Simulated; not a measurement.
{"material": "amorphous SiO₂/largely crystalline HfO₂ with an oxide layer of 75% Al and 25% Sn", "family": "dipole layers between amorphous silica and largely crystalline hafnia", "design": {"dopant": "Sn", "codopant": "Al", "share": 75}, "added_cations_1e14_per_cm2": {"Al": 5.44, "Sn": 1.81}, "method": "Learned potentials made this structure. NEP89 quenched the two films, and PET-MAD relaxed them, and then, with every mass set to 25 u, melted the middle of the stack at 5000 K, held it at 3200 K for 4.5 ps, cooled it to 1400 K in 9 ps and then to 100 K, and relaxed it. r²SCAN at 500 eV (PAW, Γ point, dipole correction) then relaxed it for up to 12 steps, towards 0.12 eV/Å. Atoms tagged 0 stayed where the potentials put them, and those tagged 2 moved as one body. The undoped stacks' and crystalline oxides' values were calculated beforehand in the DFT code, with the same PAW files. A threshold shift is the vacuum step of a blank, which is the same stack with a layer of HfO₂, less this stack's.", "check_against_measurements": "This method missed its check: for six elements, differences between mean shifts were 0.32 V off, where 0.25 was allowed and predicting no change gives 0.44. That supports a large change's direction, and not its size. The other quantities are unchecked. Measured with Al alone, in other stacks: +40 mV for each 10¹⁴/cm² (Suarez-Segovia et al., IEEE Electron Device Letters), and +0.12 V for 0.56 nm of its oxide (Zheng et al., IEEE Transactions on Electron Devices, 2022). No measured shift was compared for Sn.", "limits": "There is no silicon channel, gate metal or fixed charge, and the layer was put at the interface by hand. The potentials have no explicit long-range electrostatics. PET-MAD's energies favour large dipoles more than r²SCAN's do, so it probably exaggerates differences between layers. The slab's free faces can set its gap. The melt's height is fixed by an assumed volume for each oxide, which the added thickness mostly repeats.", "note": "This is one small glass. Its step scatters from glass to glass by 0.6 to 1.2 V, depending on the layer, so only the mean of many is a prediction. A state's shares are as the DFT code divides it among the atoms, and another division would give other shares.", "zero_of_the_shifts": "The blank only adds HfO₂ to HfO₂, which should shift nothing, yet its vacuum step lies 0.26 ± 0.05 V from that of the stack with no layer, for an unknown cause. So the zero of these shifts is unsure by about that much, and those from the blank were mostly more negative than the measured ones. This layer's mean shift is negative from the blank and positive from the stack with no layer, so the calculation doesn't show which way it moves a threshold.", "threshold_shift_of_all_cells_V": {"mean": -0.05, "standard_error": 0.076, "cells": 117, "mean_from_the_stack_with_no_layer": 0.253}, "r2SCAN": {"vacuum_step_hafnia_less_silica_eV": -0.085, "slab_gap_eV": 3.298, "highest_filled_state_shares": {"Si": 0.0, "O": 0.96, "Hf": 0.04, "Sn": 0.0, "Al": 0.0}, "lowest_empty_state_shares": {"Si": 0.09, "O": 0.6, "Hf": 0.01, "Sn": 0.3, "Al": 0.01}, "threshold_shift_V": -1.832, "largest_force_left_eV_per_angstrom": 0.063, "dopants": {"Al": {"effective_coordination_number": 3.94, "oxygen_bond_angstrom": 1.776, "share_of_its_oxygens_on_Si": 0.64, "share_of_its_oxygens_on_Hf": 0.41}, "Sn": {"effective_coordination_number": 4.75, "oxygen_bond_angstrom": 1.993, "share_of_its_oxygens_on_Si": 0.6, "share_of_its_oxygens_on_Hf": 0.4}}, "Si_O_Si_bridges": 36, "oxygens_on_one_Si": 24, "O_O_bonds": 0}, "structure_from_the_learned_potentials": {"cell_angstrom": [10.5, 10.5, 29.0], "elements": "Si Si O O Si O Si O O O O O Si O O O Si O O O O Si O O Si O O O O O Si O O O O O O Si O O Si O O O Si O O O O O O Si O Si O O O Si O Si Si O Si Si Si Si Si O Si O Si O O O O Hf O Hf O O Hf O O Hf Hf Hf O Hf Hf O Hf O O O O O O O O Hf Hf O O O Hf Hf O Hf O O O O O Hf O O Hf Hf O O O Hf O O O O O Hf O O O Hf Hf O O O O Hf Hf Hf O O O O O Sn O Sn O Al O Al Al Al O O Al O O O O O Al O O", "tags": "111011001010100101001111001110011000111011100111001000000111101000000110222122221111121121111222212122212212221121122211112111211122212211212121111111111111111111111", "positions_angstrom": [[10.351, 7.725, 11.403], [9.091, 3.986, 11.987], [9.294, 7.683, 10.174], [8.092, 8.083, 7.913], [9.435, 2.315, 9.419], [0.339, 9.279, 11.355], [3.524, 4.917, 7.938], [3.116, 3.634, 6.994], [3.203, 0.629, 10.745], [4.098, 6.416, 5.446], [4.742, 3.458, 12.668], [0.769, 2.7, 6.017], [10.201, 0.244, 11.406], [2.774, 8.664, 6.416], [2.64, 6.227, 7.579], [7.822, 1.849, 9.774], [5.498, 5.743, 6.079], [9.789, 3.298, 10.658], [1.29, 6.825, 5.491], [4.812, 10.078, 6.01], [5.442, 9.572, 10.497], [6.174, 4.143, 12.351], [10.04, 3.944, 13.237], [7.606, 3.104, 12.263], [6.309, 0.128, 6.205], [5.06, 5.32, 7.585], [3.979, 7.586, 10.627], [3.249, 5.598, 12.703], [3.308, 4.713, 9.51], [6.863, 2.955, 7.648], [2.055, 2.389, 6.973], [5.264, 1.548, 9.567], [3.692, 9.162, 17.977], [10.346, 6.828, 7.832], [1.585, 2.335, 8.532], [8.13, 5.674, 8.926], [1.871, 0.44, 19.39], [5.248, 1.002, 13.919], [3.622, 1.025, 14.141], [6.619, 6.899, 6.023], [6.629, 10.072, 15.879], [10.24, 0.934, 9.8], [6.612, 7.182, 10.426], [3.594, 10.123, 8.446], [2.75, 7.057, 6.185], [8.512, 5.392, 11.464], [6.189, 4.622, 10.764], [5.701, 7.852, 12.746], [6.418, 1.572, 5.445], [9.166, 7.465, 5.591], [5.824, 1.092, 12.401], [3.431, 10.082, 6.839], [10.021, 4.987, 6.08], [7.791, 7.989, 6.305], [2.642, 0.963, 6.475], [6.151, 4.342, 5.471], [6.517, 0.387, 7.79], [4.153, 5.688, 16.387], [1.003, 6.675, 10.987], [4.398, 0.12, 9.807], [3.208, 3.988, 12.823], [9.66, 3.036, 8.001], [7.324, 5.748, 10.37], [9.029, 7.041, 8.752], [10.364, 6.546, 6.221], [6.956, 3.012, 6.015], [6.589, 1.735, 8.675], [8.534, 3.008, 5.618], [9.867, 3.431, 6.426], [9.674, 7.428, 12.802], [5.437, 8.049, 11.179], [7.341, 9.453, 5.752], [5.992, 7.406, 23.548], [8.384, 9.155, 21.541], [3.184, 0.406, 23.496], [1.825, 1.951, 10.517], [5.663, 2.156, 21.737], [9.801, 0.402, 22.027], [5.991, 0.407, 23.549], [3.134, 9.157, 21.539], [0.858, 6.925, 16.911], [8.859, 8.371, 17.565], [2.023, 3.671, 18.94], [3.103, 1.878, 19.311], [5.913, 4.498, 18.419], [7.135, 9.155, 23.126], [10.124, 5.487, 17.771], [8.103, 2.023, 19.333], [4.55, 7.406, 22.022], [4.461, 3.996, 19.805], [3.126, 5.706, 19.475], [4.776, 4.144, 16.53], [0.927, 8.895, 17.713], [5.663, 5.655, 21.736], [3.134, 2.157, 21.539], [0.742, 0.403, 23.552], [3.134, 5.659, 21.54], [1.658, 6.861, 18.849], [8.432, 3.907, 23.501], [8.737, 5.593, 19.404], [1.887, 5.653, 23.127], [5.991, 3.907, 23.55], [0.412, 9.155, 21.739], [10.442, 8.244, 15.416], [7.136, 5.655, 23.127], [1.887, 2.154, 23.127], [9.415, 2.154, 17.878], [7.136, 2.155, 23.127], [0.742, 3.904, 23.555], [3.182, 3.906, 23.495], [5.679, 0.484, 16.864], [3.892, 7.449, 20.031], [8.384, 2.157, 21.542], [2.357, 1.807, 15.469], [2.329, 3.588, 14.146], [3.184, 7.406, 23.498], [9.799, 7.404, 22.027], [4.55, 3.907, 22.023], [9.458, 0.397, 19.942], [9.837, 3.935, 19.864], [6.661, 8.287, 19.309], [0.274, 3.576, 17.991], [0.412, 5.654, 21.74], [3.495, 1.906, 17.145], [4.502, 6.046, 17.979], [9.48, 7.385, 19.966], [0.411, 2.154, 21.742], [2.356, 8.914, 19.294], [5.927, 10.092, 14.434], [0.844, 3.271, 16.051], [0.743, 7.404, 23.552], [1.888, 9.153, 23.126], [9.799, 3.904, 22.028], [0.939, 0.543, 15.686], [8.433, 7.406, 23.501], [8.433, 0.404, 23.499], [8.218, 10.377, 15.849], [8.447, 9.149, 19.466], [4.551, 0.407, 22.024], [10.076, 9.859, 16.463], [5.662, 9.157, 21.736], [7.182, 0.275, 19.02], [8.384, 5.658, 21.542], [7.361, 5.927, 17.852], [4.985, 6.526, 15.327], [5.49, 9.714, 18.531], [2.34, 3.518, 11.546], [2.82, 6.071, 10.846], [0.754, 1.252, 12.056], [6.184, 6.806, 14.088], [7.358, 4.067, 19.722], [7.51, 7.421, 16.871], [9.496, 7.079, 14.456], [0.631, 4.261, 14.589], [0.06, 5.817, 15.119], [6.451, 2.684, 17.868], [7.348, 1.366, 11.738], [5.796, 2.176, 14.894], [8.698, 0.354, 11.928], [4.57, 0.555, 19.841], [2.54, 5.973, 16.331], [7.789, 7.088, 15.067], [5.299, 2.266, 16.574], [6.303, 8.669, 16.674], [6.563, 5.251, 13.384]]}, "structure_after_r2SCAN": {"cell_angstrom": [10.5, 10.5, 29.0], "elements": "Si Si O O Si O Si O O O O O Si O O O Si O O O O Si O O Si O O O O O Si O O O O O O Si O O Si O O O Si O O O O O O Si O Si O O O Si O Si Si O Si Si Si Si Si O Si O Si O O O O Hf O Hf O O Hf O O Hf Hf Hf O Hf Hf O Hf O O O O O O O O Hf Hf O O O Hf Hf O Hf O O O O O Hf O O Hf Hf O O O Hf O O O O O Hf O O O Hf Hf O O O O Hf Hf Hf O O O O O Sn O Sn O Al O Al Al Al O O Al O O O O O Al O O", "tags": "111011001010100101001111001110011000111011100111001000000111101000000110222122221111121121111222212122212212221121122211112111211122212211212121111111111111111111111", "positions_angstrom": [[10.388, 7.785, 11.344], [9.137, 4.059, 11.984], [9.31, 7.743, 10.137], [8.092, 8.083, 7.913], [9.433, 2.338, 9.424], [0.392, 9.331, 11.295], [3.524, 4.917, 7.938], [3.116, 3.634, 6.994], [3.205, 0.654, 10.738], [4.098, 6.416, 5.446], [4.773, 3.602, 12.688], [0.769, 2.7, 6.017], [10.218, 0.277, 11.386], [2.774, 8.664, 6.416], [2.64, 6.227, 7.579], [7.813, 1.872, 9.785], [5.498, 5.743, 6.079], [9.798, 3.327, 10.651], [1.29, 6.825, 5.491], [4.812, 10.078, 6.01], [5.484, 9.64, 10.438], [6.229, 4.216, 12.378], [10.119, 4.051, 13.204], [7.674, 3.177, 12.292], [6.309, 0.128, 6.205], [5.06, 5.32, 7.585], [4.028, 7.656, 10.522], [3.265, 5.72, 12.625], [3.306, 4.736, 9.509], [6.863, 2.955, 7.648], [2.055, 2.389, 6.973], [5.216, 1.6, 9.49], [3.732, 9.4, 17.83], [10.346, 6.828, 7.832], [1.585, 2.335, 8.532], [8.13, 5.674, 8.926], [1.926, 0.672, 19.266], [5.272, 1.183, 13.818], [3.66, 1.235, 14.059], [6.619, 6.899, 6.023], [6.673, 10.266, 15.75], [10.231, 0.957, 9.788], [6.631, 7.206, 10.378], [3.594, 10.123, 8.446], [2.75, 7.057, 6.185], [8.56, 5.453, 11.434], [6.23, 4.638, 10.77], [5.75, 7.957, 12.671], [6.418, 1.572, 5.445], [9.166, 7.465, 5.591], [5.819, 1.263, 12.278], [3.431, 10.082, 6.839], [10.021, 4.987, 6.08], [7.791, 7.989, 6.305], [2.642, 0.963, 6.475], [6.151, 4.342, 5.471], [6.517, 0.387, 7.79], [4.184, 5.856, 16.274], [1.02, 6.723, 10.892], [4.394, 0.163, 9.787], [3.239, 4.112, 12.789], [9.66, 3.036, 8.001], [7.34, 5.771, 10.37], [9.029, 7.041, 8.752], [10.364, 6.546, 6.221], [6.956, 3.012, 6.015], [6.589, 1.735, 8.675], [8.534, 3.008, 5.618], [9.867, 3.431, 6.426], [9.705, 7.502, 12.735], [5.478, 8.117, 11.11], [7.341, 9.453, 5.752], [6.023, 7.639, 23.433], [8.416, 9.388, 21.426], [3.216, 0.638, 23.381], [1.842, 1.994, 10.527], [5.694, 2.389, 21.622], [9.833, 0.635, 21.911], [6.023, 0.639, 23.434], [3.166, 9.39, 21.424], [0.907, 7.134, 16.823], [8.903, 8.587, 17.448], [2.068, 3.9, 18.855], [3.152, 2.11, 19.222], [5.963, 4.69, 18.303], [7.167, 9.388, 23.011], [10.167, 5.708, 17.683], [8.144, 2.246, 19.225], [4.581, 7.639, 21.907], [4.509, 4.214, 19.692], [3.182, 5.927, 19.364], [4.814, 4.319, 16.393], [0.958, 9.106, 17.616], [5.694, 5.888, 21.621], [3.165, 2.39, 21.424], [0.774, 0.635, 23.437], [3.165, 5.892, 21.424], [1.718, 7.08, 18.73], [8.464, 4.14, 23.385], [8.766, 5.826, 19.299], [1.919, 5.886, 23.012], [6.023, 4.14, 23.435], [0.444, 9.387, 21.624], [10.49, 8.432, 15.302], [7.168, 5.888, 23.012], [1.919, 2.386, 23.011], [9.457, 2.39, 17.779], [7.168, 2.388, 23.012], [0.773, 4.137, 23.439], [3.214, 4.138, 23.38], [5.734, 0.692, 16.729], [3.94, 7.682, 19.898], [8.415, 2.39, 21.427], [2.406, 1.992, 15.426], [2.371, 3.77, 14.121], [3.215, 7.639, 23.383], [9.831, 7.636, 21.912], [4.582, 4.14, 21.907], [9.498, 0.623, 19.81], [9.864, 4.165, 19.765], [6.703, 8.516, 19.164], [0.309, 3.808, 17.931], [0.443, 5.887, 21.625], [3.569, 2.11, 17.06], [4.55, 6.227, 17.852], [9.512, 7.612, 19.849], [0.443, 2.387, 21.626], [2.423, 9.145, 19.173], [5.961, 10.272, 14.305], [0.902, 3.44, 16.009], [0.775, 7.636, 23.436], [1.92, 9.385, 23.01], [9.831, 4.136, 21.912], [1.008, 0.712, 15.601], [8.464, 7.639, 23.386], [8.465, 0.637, 23.384], [8.26, 10.575, 15.698], [8.484, 9.379, 19.366], [4.583, 0.64, 21.908], [10.116, 10.044, 16.35], [5.694, 9.389, 21.621], [7.215, 0.505, 18.919], [8.415, 5.891, 21.426], [7.397, 6.147, 17.752], [5.016, 6.691, 15.214], [5.529, 9.947, 18.408], [2.392, 3.549, 11.54], [2.851, 6.17, 10.778], [0.761, 1.291, 12.041], [6.252, 6.94, 14.027], [7.388, 4.29, 19.614], [7.546, 7.64, 16.79], [9.537, 7.239, 14.401], [0.684, 4.428, 14.565], [0.095, 5.983, 15.053], [6.516, 2.893, 17.736], [7.405, 1.443, 11.747], [5.888, 2.351, 14.762], [8.719, 0.385, 11.924], [4.616, 0.78, 19.725], [2.57, 6.138, 16.221], [7.833, 7.258, 14.992], [5.368, 2.472, 16.446], [6.34, 8.869, 16.538], [6.641, 5.371, 13.347]]}, "run_times": ["melt and quench of 2 cells with the learned potential PET-MAD, 64 runs (165 atoms): 2,051 to 6,573 s each on 4 vCPUs (AMD EPYC, Intel Xeon).", "r²SCAN relaxation, 127 runs (165 atoms): 98 to 1,062 s each on 16 vCPUs (AMD EPYC, Intel Xeon).", "HSE06 single point, 3 runs (165 atoms): 389 to 684 s each on 16 vCPUs (AMD EPYC)."]}